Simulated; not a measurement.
{"formula": "TiOsGe", "space_group": "Ima2", "property": "orbital make-up of the electronic states", "method": {"name": "r²SCAN, with Löwdin's projections of the states", "program": "our DFT code", "known_error": "In our tests on 61 crystals, our DFT code and VASP agreed within 0.05 eV on a centre and 1 point on a share nine times in ten, but another choice of orbitals often changes a share by 10 to 60% of itself, and typically moves a centre by 0.1 eV, or by 0.3 for an early metal's d and 0.7 for a metal's p."}, "notes": ["Our DFT code projects the states on free atoms' orbitals, made orthogonal by Löwdin's method, and our own script averages over energy, so counts and shares are approximate.", "A shell's centre is the mean energy of the middle 80% of its filled states, over all its element's atoms, and its marks are the means around their 10% and 90% points. Its count includes its share of the bonds, so a formally empty shell has one too.", "Energies are from the Fermi level, and states are counted down to −12 eV, or −17 for Ti 3d, Ge 4s and Ge 4p. A shell may have gaps between its marks, so its centre is a mean and needn't be a level. Weight in a distant band can pull a mark far out, and the centre too.", "Densities of states are of both spins, and are converged to about 5%, except beside narrow peaks and in dips. Those at the Fermi level are averaged over about 0.1 eV, so beside a steep edge they take in its tail.", "The rest of the states lies in shells that aren't named, such as most elements' outer s, or in no orbital, as between the atoms. Most metals' empty p shells aren't projected on, so their neighbours' counts and shares take in part of that weight.", "These states are calculated without spin–orbit coupling, which would split Os 5d."], "values": {"filled_shells": {"Ti 3d": {"electrons_per_atom": 2.9, "centre_eV": -2.39, "lower_mark_eV": -5.7, "upper_mark_eV": -0.6}, "Os 5d": {"electrons_per_atom": 7.1, "centre_eV": -3.03, "lower_mark_eV": -5.7, "upper_mark_eV": -1.0}, "Ge 4s": {"electrons_per_atom": 1.3, "centre_eV": -10.09, "lower_mark_eV": -11.4, "upper_mark_eV": -5.9}, "Ge 4p": {"electrons_per_atom": 3.1, "centre_eV": -4.27, "lower_mark_eV": -6.6, "upper_mark_eV": -1.6}}, "states_at_the_fermi_level_per_eV_per_atom": 0.27, "mean_states_per_eV_per_atom_in_ranges_from_the_fermi_level": {"−1.5 to 0 eV": 0.59, "−0.3 to 0 eV": 0.38, "0 to 0.3 eV": 0.26, "0 to 1.5 eV": 0.79}, "shares_at_the_fermi_level_percent": {"Ti 3d": 43, "Os 5d": 43, "Ge 4p": 9, "Ge 4s": 1, "the rest": 5}, "states_at_the_fermi_level_per_eV_per_atom_of_its_element": {"Ti 3d": 0.34, "Os 5d": 0.34, "Ge 4s": 0.004, "Ge 4p": 0.069}}, "structure": {"cell": {"a": 7.227, "b": 11.333, "c": 6.577}, "sites": [["Ti", "4b", 0.25, 0.0008, 0], ["Ti", "4b", 0.25, 0.2294, 0.3445], ["Ti", "4b", 0.25, 0.6948, 0.881], ["Os", "4a", 0, 0, 0.3305], ["Os", "8c", 0.0414, 0.6262, 0.2081], ["Ge", "4b", 0.25, 0.0387, 0.5895], ["Ge", "8c", 0.0065, 0.6671, 0.5801]], "relaxed_in": "r²SCAN", "starting_structure": "a calculated one from the Materials Project"}, "ground_state": {"method": "r²SCAN", "program": "our DFT code", "energy_above_hull_meV_per_atom": 0, "magnetic_order": "none"}, "notes_on_the_results": {"notes": ["Within 1.5 eV of the Fermi level the density of states, per eV and atom and averaged over about 0.1 eV, is highest (1.19) at the upper end of that range. Within 1.5 eV of the Fermi level it is lowest (0.23) at −0.70 eV."]}, "run_times": {"this_property": ["Our DFT code, r²SCAN single point with density of states (18 atoms, 6×6×6 k-mesh, 12×12×12 k-mesh for the density of states): 2.4 min on 16 vCPUs (AMD EPYC)."]}}